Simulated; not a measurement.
{"formula": "Nb4SnC2P", "space_group": "P-6m2", "property": "Bader charges", "method": {"name": "r²SCAN, with Bader's analysis of the density", "program": "our DFT code", "known_error": "In our tests on over 100 crystals, our DFT code's and VASP's mean charges of an element differed by 0.01 e in the median, and by about 0.3 e at most, in perchlorates, where our DFT code's match a calculation with all the electrons."}, "notes": ["Sites are numbered by element in the order of the structure's list, and are given only where an element's atoms differ by 0.05 e or more.", "A Bader charge is not an oxidation state: in a salt it's usually smaller, and in an alloy it also counts how the atoms share the space.", "Our own script averages the atoms' charges, and gives any maximum of the density on a bond between two like atoms of a non-metal or metalloid to those atoms.", "Electrons between the atoms, as in an electride, count as an atom's unless the density has a maximum there.", "The values leave out spin–orbit coupling.", "The remaining notes are on the crystal's structure and ground state.", "r²SCAN puts grey tin, the reference for Sn, about 0.1 eV per atom too far below white tin, the metal (against the real difference in Mehl et al., arXiv:2010.07168). So a metal's formation energy can be about 0.1 eV too high for each Sn atom, as our fit to measured intermetallics also finds, with a wide scatter. That changes its energy above the hull only where elemental Sn is a competing phase."], "structure": {"cell": {"a": 3.281, "c": 12.711}, "sites": [["Nb", "2g", 0, 0, 0.364], ["Nb", "2h", "1/3", "2/3", 0.1834], ["Sn", "1a", 0, 0, 0], ["C", "2i", "2/3", "1/3", 0.2692], ["P", "1d", "1/3", "2/3", 0.5]], "relaxed_in": "r²SCAN", "starting_structure": "a calculated one from the Open Quantum Materials Database"}, "values": {"mean_charges_e": {"Nb": 1.42, "Sn": -0.66, "C": -1.87, "P": -1.27}, "charges_of_unlike_sites_e": {"Nb1": 1.54, "Nb2": 1.3}, "mean_basin_volumes_Å3": {"Nb": 13.0, "Sn": 24.7, "C": 11.7, "P": 18.3}}, "ground_state": {"method": "r²SCAN", "program": "our DFT code", "energy_above_hull_meV_per_atom": 13, "magnetic_order": "none"}, "run_times": {"this_property": ["Our DFT code, r²SCAN single point with Bader charges (8 atoms, 900 k-points): 25 s on 4 vCPUs (AMD EPYC)."]}}